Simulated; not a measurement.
{"formula": "NaLiZnF4", "space_group": "Cmcm", "property": "spin–orbit splittings at the band edges", "method": {"name": "r²SCAN with spin–orbit coupling", "program": "dft", "known_error": "In our tests on 11 semiconductors with no atom heavier than tellurium, r²SCAN's split-off energies were typically 5% under the measured ones (in Carrier and Wei, arXiv:cond-mat/0403409), while its gaps are usually too narrow, and its spin splittings have had only one test against measurement (Sakano et al., arXiv:1205.3005)."}, "notes": ["The bands, and so the gap, were made self-consistent with spin–orbit coupling, with no atom moved.", "The crystal has an inversion, which with time reversal keeps every level twofold, so no band's spins are split.", "The remaining notes are on the crystal's structure and ground state.", "The gap of a halide in r²SCAN is typically 25 to 35% too narrow, by our tests."], "values": {"r²SCAN_gap_without_the_coupling_eV": 5.67, "r²SCAN_gap_with_the_coupling_eV": 5.66, "valence_top_at": "Γ", "conduction_bottom_at": "Γ", "valence_spin_splitting_meV": 0, "valence_spin_splitting_coefficient_α_eV_Å": 0, "conduction_spin_splitting_meV": 0, "conduction_spin_splitting_coefficient_α_eV_Å": 0}, "structure": {"cell": {"a": 5.956, "b": 9.181, "c": 6.37}, "sites": [["Na", "4a", 0, 0, 0], ["Li", "4c", 0, 0.3503, 0.25], ["Zn", "4c", 0, 0.6499, 0.25], ["F", "8f", 0, 0.2466, 0.0046], ["F", "8g", 0.2265, 0.4974, 0.25]], "relaxed_in": "r²SCAN", "starting_structure": "a calculated one from the Alexandria database"}, "ground_state": {"method": "r²SCAN", "program": "dft", "energy_above_hull_meV_per_atom": 80, "magnetic_order": "none"}, "notes_on_the_results": {"notes": ["Without the coupling, neither edge is a threefold level that lies clear of the other bands, so no split-off energy is given."]}, "run_times": {"this_property": ["r²SCAN+SOC single point with band energies (14 atoms, 60 k-points, with a search for the band edges over many further k-points): 13 s on 16 vCPUs (Intel Xeon)."]}}